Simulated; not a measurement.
{"formula": "Ba2InSbSe5", "space_group": "Cmc2_1", "property": "surface energy and band edges", "of": {"face": "(1 0 0)", "termination": "Ba2InSbSe5, with Ba2InSbSe5 at 2.15 Å beneath it as cut"}, "method": {"name": "r²SCAN+rVV10 on a slab, with HSE06 for the band edges that are marked so", "program": "dft", "known_error": "In our tests on ten faces, ionisation energies were on average 0.4 eV off in HSE06 and 0.8 in r²SCAN, and up to 1.1 and 1.7 too low (MgO), and seven faces' affinities 0.3 and 0.4 eV off on average, and up to 0.9 and 1.2; the surface energy is untested."}, "notes": ["The cut breaks 9.6 Ba–Se (3.25 to 3.50 Å), 3.2 Sb–Se (2.84 to 3.02 Å) and 1.6 In–Se (2.62 Å) bonds per nm², for the two new faces together.", "The slab is bare and stoichiometric. A learned potential (PET-OMat) chose its cut and starting positions, from which r²SCAN+rVV10 relaxed it, with its middle held. A reconstruction may have been missed.", "The values leave out spin–orbit coupling.", "The remaining notes are on the crystal's structure and ground state.", "Without spin–orbit coupling, a narrow gap in r²SCAN+rVV10 of a compound of Sb, Te, Hg or Tl can be too wide as well as too narrow."], "caution": "Some of these results are doubtful; see the notes after them.", "values": {"surface_energy_J_per_m2": 0.66, "ionisation_energy_eV": 4.59, "electron_affinity_eV": 3.48, "ionisation_energy_hse06_eV": 4.76, "electron_affinity_hse06_eV": 3.28, "gap_at_face_eV": 1.12, "tensile_surface_stress_averaged_over_directions_N_per_m": 0.0, "outer_atoms_move_out_from_slab_middle_A": {"Ba": -0.12, "In": -0.36, "Sb": -0.32, "Se": {"least": -0.11, "greatest": 0.22}}}, "structure": {"cell": {"a": 4.304, "b": 19.022, "c": 13.157}, "sites": [["Ba", "4a", 0, 0.1134, 0], ["Ba", "4a", 0, 0.1297, 0.3788], ["In", "4a", 0, 0.4393, 0.2418], ["Sb", "4a", 0, 0.218, 0.6658], ["Se", "4a", 0, 0.0439, 0.6306], ["Se", "4a", 0, 0.2836, 0.0252], ["Se", "4a", 0, 0.3104, 0.3213], ["Se", "4a", 0, 0.3545, 0.687], ["Se", "4a", 0, 0.4963, 0.9121]], "relaxed_in": "r²SCAN+rVV10", "starting_structure": "a measured one from the Crystallography Open Database", "slab": {"atoms": 144, "thickness_A": 17.2, "surface_cell": {"a": 13.16, "b": 19.02, "gamma": 90.0}}}, "ground_state": {"method": "r²SCAN+rVV10", "program": "dft", "energy_above_hull_meV_per_atom": 0, "magnetic_order": "none"}, "notes_on_the_results": {"notes": ["The surface stress isn't converged with thickness: a thinner slab gives 0.3 N/m.", "Another cut of this face, which the learned potential puts about as low or lower, wasn't calculated to the end or failed a check."]}, "run_times": {"this_property": ["The learned potential PET-OMat, first guess at the structure, which DFT may not use (18 atoms): 8 s on 4 vCPUs (AMD EPYC).", "The learned potential PET-OMat, screening and relaxations of candidate slabs, 4 runs (at most 128 atoms): from 68 s (1 face) to 8.6 min (14 faces) on 16 vCPUs (AMD EPYC), summing to 14 min.", "r²SCAN+rVV10 relaxation in a fixed cell, 11 runs (cell with vacuum): from 36 s (36 atoms, 4 k-points, 6 steps) to 8.2 min (144 atoms, 4 k-points, 8 steps) on 16 vCPUs (AMD EPYC), summing to 28 min.", "r²SCAN+rVV10 single point, 23 runs: from 18 s (18 atoms, 84 k-points) to 4.8 min (144 atoms, 6 k-points, cell with vacuum) on 16 vCPUs (AMD EPYC), summing to 41 min.", "r²SCAN+rVV10 single point, 5 runs: from 34 s (18 atoms, 30 k-points) to 43 s (18 atoms, 48 k-points) on 4 vCPUs (AMD EPYC), summing to 3.1 min.", "r²SCAN+rVV10 single point with band energies, 4 runs (cell with vacuum): from 2.9 min (54 atoms, 10 k-points, bands at 21 k-points) to 12 min (144 atoms, 6 k-points, bands at 9 k-points) on 16 vCPUs (AMD EPYC), summing to 27 min.", "r²SCAN+rVV10 single point with band energies, 2 runs (18 atoms, bands at 1 k-point): 23 s (20 k-points) and 34 s (40 k-points) on 4 vCPUs (AMD EPYC).", "HSE06 single point with band energies (18 atoms, 40 k-points, bands at 2 k-points): 65 s on 32 vCPUs (AMD EPYC).", "HSE06 single point, 2 runs (cell with vacuum): 57 s (36 atoms, 3 k-points) and 2.6 min (90 atoms, 1 k-point) on 16 vCPUs (AMD EPYC).", "Together these used 31 vCPU-hours.", "These runs were for 8 cuts of its faces together."]}}